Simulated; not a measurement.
{"formula": "K3Cr2Cl7", "space_group": "I4/mmm", "property": "electric field gradients and quadrupole couplings", "method": {"name": "r²SCAN+U+rVV10 (U = 1 eV on Cr)", "program": "dft", "known_error": "In our tests on 74 crystals, none a known magnet or with a U, 83 quadrupole couplings lay typically 10% from the measured ones, but small ones can be far off, and in four salts with nearly degenerate d orbitals Fe's Mössbauer splittings were mostly 1.6 to 3 times too large."}, "notes": ["The gradients are for atoms at rest. Vzz is the tensor's principal value of largest size. A coupling is the size of eQVzz/h, for the isotope's tabulated quadrupole moment Q (Stone, IAEA, INDC(NDS)-0833, 2021). A site's number counts its element's sites in the structure's order.", "The gradients are those of the magnetic state, whose order, uneven filling of the orbitals or slight distortion can give a site a gradient or an asymmetry that the structure's symmetry forbids. Where it makes a site's atoms differ, the largest is given. An NQR line leaves out the hyperfine field of that order, which would split it.", "The remaining notes are on the crystal's structure and ground state.", "r²SCAN+U+rVV10 can choose the wrong magnetic order, or give one to a crystal that really has none."], "caution": "Some of these results are doubtful; see the notes after them.", "values": {"sites": {"K1": {"Vzz_1e21_V_per_m2": 0.15, "asymmetry": 0.0, "isotope": "39K", "quadrupole_coupling_size_MHz": 0.223, "highest_NQR_line_MHz": 0.111}, "K2": {"Vzz_1e21_V_per_m2": -0.79, "asymmetry": 0.0, "isotope": "39K", "quadrupole_coupling_size_MHz": 1.15, "highest_NQR_line_MHz": 0.577}, "Cr": {"Vzz_1e21_V_per_m2": -0.51, "asymmetry": 0.0, "isotope": "53Cr", "quadrupole_coupling_size_MHz": 1.85, "highest_NQR_line_MHz": 0.924}, "Cl1": {"Vzz_1e21_V_per_m2": 12.7, "asymmetry": 0.0, "Vzz_axis": "along c (towards a neighbouring Cr)", "isotope": "35Cl", "quadrupole_coupling_size_MHz": 25.2, "highest_NQR_line_MHz": 12.6}, "Cl2": {"Vzz_1e21_V_per_m2": 6.19, "asymmetry": 0.0, "Vzz_axis": "along c (towards a neighbouring Cr)", "isotope": "35Cl", "quadrupole_coupling_size_MHz": 12.2, "highest_NQR_line_MHz": 6.12}, "Cl3": {"Vzz_1e21_V_per_m2": 11.7, "asymmetry": 0.08, "Vzz_axis": "at right angles to c (towards a neighbouring Cr)", "isotope": "35Cl", "quadrupole_coupling_size_MHz": 23.1, "highest_NQR_line_MHz": 11.6}}}, "structure": {"cell": {"a": 4.909, "c": 25.121}, "sites": [["K", "2a", 0, 0, 0], ["K", "4e", 0, 0, 0.1814], ["Cr", "4e", 0, 0, 0.4014], ["Cl", "2b", 0, 0, 0.5], ["Cl", "4e", 0, 0, 0.3033], ["Cl", "8g", 0, 0.5, 0.0958]], "relaxed_in": "r²SCAN+U+rVV10 (U = 1 eV on Cr)", "starting_structure": "a calculated one from the Alexandria database"}, "ground_state": {"method": "r²SCAN+U+rVV10", "program": "dft", "energy_above_hull_meV_per_atom": 26, "magnetic_order": "ferromagnetic", "kind_of_order_is_decided_in_this_method": false}, "notes_on_the_results": {"notes": ["By Löwdin's projections, Cl1's p orbital along the axis of Vzz holds 1.73 electrons, and the two across it 1.94 each on average; Cl2's p orbital along the axis of Vzz holds 1.82 electrons, and the two across it 1.94 each on average; Cl3's p orbital along the axis of Vzz holds 1.74 electrons, and the two across it 1.94 each on average. These counts move charge from anions to cations, so they compare only between sites with like neighbours, and to about 0.03 electron. In our tests such counts followed large changes of a gradient, but not always those of about 10%.", "At K1, K2 and Cr, a coarser mesh of k-points may change the gradient by up to a quarter, or by 0.04 × 10²¹ V/m² where it is small.", "The remaining notes are on the crystal's structure and ground state.", "The magnetic order is undecided, since the lowest states are too close to rank with confidence.", "The Cr ions lie on a symmetry axis and, by a rough count from the net moment, may have their d level partly filled, and no run started from a Jahn–Teller distortion that alternates from ion to ion. So r²SCAN+U+rVV10 could have missed a gap that needs such a distortion, or an order of the orbitals or charges.", "The electrons with a U may settle in several states, and this is the lowest that a search found in this cell.", "The crystal comes out as a metal with its U, which suits insulators: a U favours moments, and an order of charges or orbitals that would open a gap can be missed."]}, "run_times": {"this_property": ["r²SCAN+U+rVV10 single point with electric field gradients, 2 runs (12 atoms, spin-polarised): 11 s (288 k-points) and 66 s (675 k-points) on 16 vCPUs.", "r²SCAN+U+rVV10 single point (12 atoms, 288 k-points, spin-polarised): 19 s on 16 vCPUs (Intel Xeon).", "Together these used 26 vCPU-minutes."]}}